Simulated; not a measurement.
{"material": "amorphous HfSiO₄", "defect": "interstitial Ru", "method": "These results are calculated by density functional theory, in the hybrid HSE06 unless a key names another functional. The film is modelled by 6 periodic cells, with no surface, which were chosen from 8 for a low energy, a wide gap and few dangling bonds. First the learned potential PET-MAD-S 1.6 quenched them from the melt at about 70 K/ps, with springs to keep hot anions from pairing. r²SCAN then aged each by keeping whichever of over 100 local disturbances lowered it, and r²SCAN+rVV10 relaxed it to zero stress. Plain r²SCAN then relaxed its atoms once more. Each site is a random hollow of a cell. The film only relaxes about the defect, and isn't melted or annealed with it, so an impurity that was there during growth may be bonded otherwise. The search can move the defect by a bond or more, and to another place at each charge. Our plane-wave PAW DFT code relaxed each charge at fixed volume and spin, first in r²SCAN (500 eV) from distorted starts and from the neighbouring charges' structures, and then in HSE06 (450 eV) from the best of those, at Γ. Spin–orbit coupling and zero-point motion are left out. Charged cells have Kumagai and Oba's correction, and vertical levels that of Gake et al., both in our own code, with the film's dielectric constants from perturbation theory in r²SCAN, at Γ in one to three of its cells.", "known_error": "In our tests, mostly on vacancies, H and main-group guests in oxides and nitrides, a site's thermodynamic level in HSE06 moved by 0.05 eV in VASP at the same structures (root mean square), by 0.2 in a cell four times as large, and by 0.2 with 60% more starts, which moved a mean of six sites by 0.1. Most hardly moved, and a few by 1 eV or more. Those starts moved HSE06's vertical levels by 0.4 eV, and formation energies in both HSE06 and r²SCAN by 0.2, apart from two sites in Si₃N₄. Where we compared them, HSE06's gaps of such cells lay from about 1.5 eV under measured ones (SiO₂ and AlN) to about 1 over (Nb₂O₅), so whether a level near an edge is in a real film's gap isn't settled.", "check_against_measurements": "In HSE06, eleven vertical levels in amorphous oxides were 0.9 eV from measured absorption, photoemission and detrapping energies (root mean square), which misses our bar of 0.6, though an absorption also has the attraction that these leave out. The error in a change was 1.2 eV, against 2.1 for predicting none. HSE06's thermodynamic levels in two silicate glasses failed against redox potentials in melts: under 80% of pairs were in order, and changes were worse than predicting none. A melt compensates each charge and these cells don't, and the errors follow the defect's charge, by about 1 eV for each unit.", "definitions": "A level is the Fermi level at which two relaxed charges are equal in energy, whatever barrier lies between them. A vertical level keeps the atoms of its first charge, and has no attraction between electron and hole. Each method's edges are its own highest filled and lowest empty levels of the same cell with nothing added. They can be tail states, and they and the film's own traps can lie on the miscoordinated atoms that a fast quench leaves. U is the level at which a charge gains an electron less that at which it loses one. It is given only at sites where every carrier is on or beside the defect, and the spin on the Ru changes in both steps with no bond between anions made or broken, so its mean needn't be the difference of the mean levels. A carrier counts as spread if under about half of it lies in a sphere of 15 atoms' volume. So small a cell can't hold a shallow, hydrogen-like state. A state with no unpaired electron is spin-restricted. Each method has its own state of each charge, which is the lowest that it found, except that one with a spread carrier has to be 0.7 eV lower to count, and one with a carrier trapped elsewhere 0.5 eV. Charges that weren't tried can be lower, as the film itself can trap further carriers. A bond is any contact within 0.45 Å of the covalent radii's sum that no third atom bridges at over 80°. Formation energies have the Fermi level at the method's own valence edge, and exchange atoms with hcp Ru. They leave out what the glass itself gained, where undoing the defect shows a gain. If the Ru held all the change, its formal valence would be the charge. An atom's spin or share is that in its Voronoi cell.", "charges_tried": ["+3", "+2", "+1", "0"], "charges_left_out_as_too_large_for_the_cell": ["+6", "+5", "+4"], "site": "4 of 6", "place_angstrom": [2.38, 11.05, 0.68], "the_host_cells_atoms_by_number_of_bonds_in_r2scan": {"Hf": {"5": 4, "6": 9, "7": 5}, "O": {"2": 37, "3": 33, "4": 2}, "Si": {"4": 18}}, "structure_before_relaxing_made_from_the_r2scan_host": {"lattice_angstrom": [[11.671, 0.136, -0.065], [0.136, 11.793, 0.113], [-0.066, 0.114, 11.023]], "positions_angstrom": {"Hf1": [11.41, 11.2, 8.56], "Hf2": [4.65, 9.94, 5.41], "Hf3": [6.62, 8.73, 2.95], "Hf4": [5.67, 0.86, 3.98], "Hf5": [9.27, 8.8, 1.05], "Hf6": [10.23, 3.2, 1.16], "Hf7": [3.83, 8.27, 1.97], "Hf8": [5.29, 6.45, 5.55], "Hf9": [5.61, 5.52, 9.22], "Hf10": [6.31, 8.98, 8.08], "Hf11": [10.28, 2.3, 8.36], "Hf12": [6.39, 11.01, 0.47], "Hf13": [8.24, 10.66, 5.15], "Hf14": [5.71, 2.35, 0.66], "Hf15": [7.97, 11.83, 8.65], "Hf16": [9.15, 7.39, 5.7], "Hf17": [7.79, 4.68, 6.71], "Hf18": [9.25, 2.15, 4.93], "O19": [7.54, 10.64, 6.95], "O20": [0.67, 1.09, 8.43], "O21": [11.48, 3.58, 7.49], "O22": [1.17, 6.86, 9.68], "O23": [1.81, 2.32, 6.34], "O24": [0.93, 4.69, 5.54], "O25": [10.71, 7.82, 8.32], "O26": [3.38, 10.98, 4.02], "O27": [9.76, 3.53, 10.1], "O28": [8.96, 8.13, 10.3], "O29": [9.8, 1.26, 1.34], "O30": [9.29, 5.88, 3.7], "O31": [0.27, 10.84, 6.74], "O32": [4.72, 10.29, 7.57], "O33": [9.98, 5.2, 1.3], "O34": [6.14, 0.87, 2.03], "O35": [3.28, 0.73, 7.89], "O36": [2.2, 9.01, 2.75], "O37": [5.1, 0.8, 10.74], "O38": [0.75, 9.47, 9.25], "O39": [7.55, 3.04, 0.27], "O40": [1.28, 7.79, 7.23], "O41": [2.63, 3.85, 2.88], "O42": [7.49, 4.55, 8.91], "O43": [5.82, 8.44, 6.19], "O44": [0.48, 3.04, 1.47], "O45": [7.77, 3.82, 4.8], "O46": [8.24, 8.19, 7.69], "O47": [6.71, 10.28, 9.63], "O48": [8.19, 11.91, 10.83], "O49": [2.85, 3.02, 0.34], "O50": [10.01, 11.86, 4.85], "O51": [3.21, 7.4, 0.32], "O52": [4.95, 3.49, 9.88], "O53": [6.02, 0.78, 8.04], "O54": [11.15, 2.63, 5.03], "O55": [9.58, 10.19, 8.83], "O56": [1.72, 5.28, 0.78], "O57": [2.62, 9.2, 5.48], "O58": [9.0, 2.96, 6.75], "O59": [11.02, 7.04, 5.2], "O60": [4.76, 8.36, 3.94], "O61": [8.16, 2.05, 8.95], "O62": [5.77, 5.23, 7.15], "O63": [3.35, 5.34, 9.81], "O64": [4.64, 2.51, 4.15], "O65": [10.49, 0.72, 9.95], "O66": [5.55, 7.44, 8.97], "O67": [5.17, 9.63, 1.46], "O68": [9.67, 0.57, 7.51], "O69": [6.45, 5.68, 0.0], "O70": [5.45, 6.95, 2.13], "O71": [7.2, 4.95, 2.42], "O72": [1.85, 6.92, 4.72], "O73": [10.32, 10.45, 0.78], "O74": [4.59, 5.15, 4.21], "O75": [0.56, 10.4, 4.23], "O76": [7.75, 9.99, 1.79], "O77": [9.26, 3.27, 3.03], "O78": [0.17, 5.55, 3.18], "O79": [9.28, 5.81, 6.89], "O80": [6.27, 10.54, 4.17], "O81": [7.31, 6.32, 5.37], "O82": [7.77, 7.42, 1.72], "O83": [2.49, 3.04, 8.75], "O84": [10.49, 7.73, 2.14], "O85": [10.0, 9.55, 5.61], "O86": [8.04, 8.71, 4.37], "O87": [7.51, 0.94, 4.7], "O88": [4.97, 3.69, 1.9], "O89": [4.8, 0.22, 5.76], "O90": [3.67, 6.99, 6.59], "Si91": [9.37, 8.56, 8.81], "Si92": [6.72, 6.18, 1.47], "Si93": [3.33, 3.66, 9.94], "Si94": [0.61, 7.98, 8.66], "Si95": [10.43, 6.18, 2.49], "Si96": [9.82, 11.92, 0.34], "Si97": [11.12, 10.73, 5.34], "Si98": [4.7, 0.16, 7.4], "Si99": [4.22, 3.85, 3.33], "Si100": [2.11, 9.98, 4.02], "Si101": [0.49, 3.26, 6.1], "Si102": [2.05, 1.76, 7.84], "Si103": [0.53, 5.99, 4.7], "Si104": [2.3, 6.34, 10.68], "Si105": [8.12, 3.38, 9.85], "Si106": [1.89, 3.8, 1.45], "Si107": [8.33, 4.56, 3.47], "Si108": [2.34, 7.66, 6.06], "Ru109": [2.38, 11.05, 0.68]}}, "gap_in_hse06_ev": 5.93, "gap_in_r2scan_ev": 4.77, "levels": [{"charges": "+3/+2", "above_valence_edge_in_hse06_ev": 1.57, "below_conduction_edge_in_hse06_ev": 4.36, "above_valence_edge_in_r2scan_ev": 0.87}, {"charges": "+2/+1", "above_valence_edge_in_hse06_ev": 2.44, "below_conduction_edge_in_hse06_ev": 3.5, "above_valence_edge_in_r2scan_ev": 1.6}, {"charges": "+1/0", "above_valence_edge_in_hse06_ev": 3.37, "below_conduction_edge_in_hse06_ev": 2.57, "above_valence_edge_in_r2scan_ev": 2.48}], "vertical_levels": [{"from_charge": "+3", "to_charge": "+2", "above_valence_edge_in_hse06_ev": 2.78, "below_conduction_edge_in_hse06_ev": 3.16}, {"from_charge": "+2", "to_charge": "+3", "above_valence_edge_in_hse06_ev": -0.4, "below_conduction_edge_in_hse06_ev": 6.34, "notes_on_hse06": ["Here it lies within the valence band."]}, {"from_charge": "+2", "to_charge": "+1", "above_valence_edge_in_hse06_ev": 3.85, "below_conduction_edge_in_hse06_ev": 2.09}, {"from_charge": "+1", "to_charge": "+2", "above_valence_edge_in_hse06_ev": 0.79, "below_conduction_edge_in_hse06_ev": 5.15}, {"from_charge": "+1", "to_charge": "0", "above_valence_edge_in_hse06_ev": 4.46, "below_conduction_edge_in_hse06_ev": 1.47}, {"from_charge": "0", "to_charge": "+1", "above_valence_edge_in_hse06_ev": 2.22, "below_conduction_edge_in_hse06_ev": 3.71}], "u_by_charge_in_hse06_ev": {"+2": 0.87, "+1": 0.93}, "states_in_hse06": [{"charge": "+3", "unpaired_electrons": 3, "carriers": "on or beside the defect", "lowest_of_the_charges_tried_at_fermi_levels": "below 1.57 eV", "formation_energy_in_r2scan_ev": -1.39, "correction_included_in_hse06_ev": 2.26, "bonds_of_the_added_Ru": "O at 1.94, O at 1.94, O at 1.96, O at 2.04 Å", "atoms_with_most_spin": [{"atom": "Ru109", "spin": 2.4}, {"atom": "O26", "spin": 0.18, "from_the_added_atom_angstrom": 1.9, "bonds": "Si at 1.65, Ru at 1.94 Å"}, {"atom": "O34", "spin": 0.12, "from_the_added_atom_angstrom": 2.0, "bonds": "Ru at 1.96, Hf at 2.00, Hf at 2.13 Å"}, {"atom": "O37", "spin": 0.12, "from_the_added_atom_angstrom": 1.9, "bonds": "Ru at 1.94, Hf at 2.05, Hf at 2.17 Å"}], "other_minima": [{"uncorrected_energy_over_this_in_hse06_ev": 0.88, "unpaired_electrons": 5}], "unpaired_electrons_tried_in_either_method": [1, 3, 5], "starts": {"HSE06": 2, "r²SCAN": 16}, "largest_force_ev_per_angstrom": 0.032, "relaxed_positions_of_atoms_that_moved_over_0.15_angstrom": {"Hf4": [5.56, 1.15, 4.44], "Hf6": [10.4, 3.15, 1.23], "Hf7": [3.7, 8.26, 1.81], "Hf8": [5.37, 6.42, 5.94], "Hf9": [5.67, 5.39, 9.21], "Hf10": [6.42, 8.91, 7.82], "Hf12": [6.39, 10.73, 0.12], "Hf14": [5.42, 2.6, 0.87], "O23": [1.85, 2.35, 6.49], "O25": [10.8, 7.88, 8.19], "O26": [3.02, 11.23, 3.35], "O27": [9.68, 3.39, 10.24], "O28": [9.09, 8.05, 10.25], "O32": [4.71, 10.12, 7.54], "O33": [10.12, 5.12, 1.34], "O34": [5.01, 1.31, 2.52], "O35": [3.17, 0.55, 8.03], "O36": [2.01, 8.98, 2.52], "O37": [4.96, 0.68, 11.24], "O39": [7.29, 2.92, 0.3], "O40": [1.47, 7.92, 7.19], "O41": [2.71, 3.98, 3.02], "O43": [6.1, 8.54, 5.84], "O44": [0.67, 2.94, 1.54], "O47": [6.8, 9.97, 9.49], "O48": [8.06, 11.84, 10.77], "O49": [3.15, 3.07, 0.54], "O51": [3.27, 7.26, 0.2], "O53": [5.88, 0.53, 8.24], "O57": [2.45, 9.52, 5.16], "O60": [4.6, 8.83, 3.6], "O62": [5.77, 4.87, 7.18], "O64": [4.73, 2.9, 4.6], "O65": [10.37, 0.59, 9.91], "O66": [5.64, 7.15, 8.29], "O67": [4.57, 9.86, 0.96], "O69": [6.31, 5.81, 0.01], "O73": [10.09, 10.43, 0.89], "O74": [4.54, 5.48, 4.42], "O75": [0.36, 10.48, 4.0], "O76": [7.38, 9.87, 1.58], "O83": [2.39, 2.82, 9.02], "O86": [8.17, 8.79, 4.22], "O87": [7.49, 1.05, 4.81], "O88": [5.08, 3.96, 2.2], "O89": [4.54, 0.14, 5.84], "O90": [3.86, 7.83, 6.2], "Si98": [4.58, -0.03, 7.5], "Si99": [4.26, 4.11, 3.61], "Si100": [1.88, 10.08, 3.67], "Si102": [1.99, 1.66, 7.94], "Si105": [8.04, 3.26, 9.96], "Si106": [2.01, 3.82, 1.57], "Si108": [2.31, 7.99, 5.86], "Ru109": [4.11, 11.66, 1.81]}}, {"charge": "+2", "unpaired_electrons": 4, "carriers": "on or beside the defect", "lowest_of_the_charges_tried_at_fermi_levels": "above 1.57 eV and below 2.44 eV", "formation_energy_in_r2scan_ev": -0.52, "correction_included_in_hse06_ev": 1.18, "bonds_of_the_added_Ru": "O at 1.97, O at 2.02 Å", "atoms_with_most_spin": [{"atom": "Ru109", "spin": 3.37}, {"atom": "O26", "spin": 0.21, "from_the_added_atom_angstrom": 2.0, "bonds": "Si at 1.62, Ru at 1.97 Å"}, {"atom": "O37", "spin": 0.17, "from_the_added_atom_angstrom": 2.0, "bonds": "Ru at 2.02, Hf at 2.08, Hf at 2.17 Å"}], "unpaired_electrons_tried_in_either_method": [0, 2, 4], "starts": {"HSE06": 1, "r²SCAN": 15}, "largest_force_ev_per_angstrom": 0.016, "relaxed_positions_of_atoms_that_moved_over_0.15_angstrom": {"Hf2": [4.7, 9.71, 5.49], "Hf4": [5.65, 0.91, 4.15], "Hf14": [5.56, 2.42, 0.77], "O22": [1.28, 6.91, 9.57], "O26": [2.83, 11.37, 3.34], "O34": [5.91, 0.92, 2.15], "O36": [2.14, 9.0, 2.58], "O37": [4.72, 0.66, 11.02], "O39": [7.38, 2.96, 0.25], "O40": [1.41, 8.01, 7.18], "O43": [6.1, 8.46, 6.13], "O49": [3.0, 3.0, 0.42], "O57": [2.53, 9.52, 5.19], "O60": [4.71, 8.47, 3.84], "O64": [4.59, 2.56, 4.28], "O75": [0.34, 10.33, 4.05], "O83": [2.44, 2.91, 8.86], "O88": [5.03, 3.75, 2.05], "O89": [4.59, 0.04, 5.72], "O90": [3.83, 7.72, 6.3], "Si98": [4.61, 0.04, 7.39], "Si100": [1.89, 10.1, 3.72], "Si108": [2.31, 8.0, 5.89], "Ru109": [3.67, 11.83, 1.62]}}, {"charge": "+1", "unpaired_electrons": 3, "carriers": "on or beside the defect", "lowest_of_the_charges_tried_at_fermi_levels": "above 2.44 eV and below 3.37 eV", "formation_energy_in_r2scan_ev": 1.08, "correction_included_in_hse06_ev": 0.43, "bonds_of_the_added_Ru": "O at 2.02, O at 2.07, Hf at 2.95 Å", "atoms_with_most_spin": [{"atom": "Ru109", "spin": 2.7}, {"atom": "O26", "spin": 0.12, "from_the_added_atom_angstrom": 2.0, "bonds": "Si at 1.64, Ru at 2.02, Hf at 2.37 Å"}, {"atom": "O37", "spin": 0.1, "from_the_added_atom_angstrom": 2.1, "bonds": "Hf at 2.04, Ru at 2.07, Hf at 2.11 Å"}], "unpaired_electrons_tried_in_either_method": [1, 3, 5], "starts": {"HSE06": 2, "r²SCAN": 15}, "largest_force_ev_per_angstrom": 0.041, "relaxed_positions_of_atoms_that_moved_over_0.15_angstrom": {"Hf4": [5.77, 1.1, 4.09], "Hf8": [5.28, 6.36, 5.7], "Hf12": [6.46, 10.86, 0.32], "Hf14": [5.91, 2.57, 0.96], "O26": [3.17, 11.08, 3.84], "O34": [6.69, 1.64, 2.47], "O37": [5.05, 0.79, 11.54], "O39": [7.72, 3.15, 0.29], "O52": [5.01, 3.4, 10.03], "O53": [5.94, 0.69, 8.16], "O60": [4.7, 8.63, 3.78], "O62": [5.75, 5.08, 7.18], "O64": [4.59, 2.66, 4.25], "O66": [5.63, 7.34, 8.82], "O67": [5.1, 9.63, 1.31], "O74": [4.48, 5.27, 4.28], "O75": [0.47, 10.27, 4.15], "O83": [2.57, 2.91, 8.86], "O87": [7.56, 0.95, 5.03], "O88": [4.91, 3.89, 1.97], "Si93": [3.4, 3.55, 10.04], "Si99": [4.14, 3.95, 3.4], "Si100": [2.01, 9.92, 3.92], "Ru109": [4.02, 11.86, 2.19]}}, {"charge": "0", "unpaired_electrons": 2, "carriers": "on or beside the defect", "lowest_of_the_charges_tried_at_fermi_levels": "above 3.37 eV", "formation_energy_in_r2scan_ev": 3.56, "bonds_of_the_added_Ru": "O at 2.11, O at 2.14, Hf at 2.68 Å", "atoms_with_most_spin": [{"atom": "Ru109", "spin": 1.91}], "unpaired_electrons_tried_in_either_method": [0, 2, 4], "starts": {"HSE06": 2, "r²SCAN": 14}, "largest_force_ev_per_angstrom": 0.05, "relaxed_positions_of_atoms_that_moved_over_0.15_angstrom": {"Hf2": [4.66, 10.06, 5.3], "Hf4": [5.73, 1.16, 4.02], "Hf8": [5.26, 6.37, 5.74], "Hf12": [6.47, 10.86, 0.34], "Hf14": [5.93, 2.61, 1.04], "O26": [3.19, 11.06, 3.94], "O34": [6.83, 1.92, 2.59], "O37": [5.21, 0.84, 11.56], "O39": [7.75, 3.17, 0.3], "O43": [5.73, 8.45, 6.06], "O52": [5.02, 3.44, 10.06], "O54": [11.19, 2.54, 5.14], "O60": [4.71, 8.68, 3.75], "O62": [5.75, 5.06, 7.2], "O64": [4.55, 2.71, 4.26], "O66": [5.63, 7.35, 8.81], "O67": [5.16, 9.58, 1.23], "O74": [4.45, 5.32, 4.29], "O75": [0.49, 10.24, 4.17], "O83": [2.58, 2.93, 8.87], "O87": [7.58, 0.92, 5.02], "O88": [4.87, 3.98, 1.96], "Si93": [3.41, 3.57, 10.05], "Si99": [4.11, 4.0, 3.4], "Ru109": [4.21, 11.92, 2.31]}}]}